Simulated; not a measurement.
{"formula": "CsNi(CN)2Cl", "space_group": "I4/mmm", "property": "refractive index and optical absorption", "method": {"name": "r²SCAN by independent particles, moved to HSE06's gap, without excitons, local fields, phonons or spin–orbit coupling", "program": "dft", "known_error": "We have no test on magnets, and in our tests on 54 other crystals with direct gaps over 1.2 eV, it missed the refractive index measured below the gap by 3% on average."}, "notes": ["In a magnet one shift for all transitions is crude, and those within an ion's own shell, which colour many such crystals, are missing.", "The onsets share the error of HSE06's gap. In our tests on 44 magnetic insulators of 3d metals, HSE06 missed the measured gap, mostly an edge of absorption, by 0.7 eV on average, and was usually too wide.", "The remaining notes are on the crystal's structure and ground state.", "r²SCAN can choose the wrong magnetic order, or give one to a crystal that really has none."], "caution": "Some of these results are doubtful; see the notes after them.", "values": {"refractive_index_at_long_wavelengths": 1.76, "electronic_permittivity": 3.09, "refractive_index_at_589_nm": 1.79, "refractive_index_at_589_nm_by_polarisation": {"across c": 1.8, "along c": 1.78}, "birefringence_at_long_wavelengths": 0.053, "birefringence_at_589_nm": 0.03, "abbe_number": 27, "onset_of_direct_absorption_at_1_per_μm_eV": 4.19, "onset_above_band_gap_eV": 0.23, "onset_of_direct_absorption_at_10_per_μm_eV": 4.19, "direct_absorption_at_589_nm_per_μm": 0, "efficiency_of_an_ideal_solar_cell_0.5_μm_thick_by_direct_absorption_percent": 0.0}, "structure": {"cell": {"a": 7.095, "c": 11.077}, "sites": [["Cs", "4d", 0, 0.5, 0.25], ["Ni", "2a", 0, 0, 0], ["Ni", "2b", 0, 0, 0.5], ["C", "8h", 0.1825, 0.1825, 0], ["N", "8h", 0.2983, 0.2983, 0], ["Cl", "4e", 0, 0, 0.2771]], "relaxed_in": "r²SCAN", "starting_structure": "a calculated one from the Open Quantum Materials Database"}, "ground_state": {"method": "r²SCAN", "program": "dft", "energy_above_hull_meV_per_atom": 149, "magnetic_order": "antiferromagnetic"}, "notes_on_the_results": {"notes": ["Every transition is moved up by 1.94 eV, which makes the least direct gap 4.19 eV, as in HSE06. The band gap in HSE06 is 3.96 eV, and without phonons nothing is absorbed between the two.", "The transition across r²SCAN's least direct gap is weak: its Kane energy 2|p|²/m is 0.55 eV, as a mean over polarisations (0.01 across c and 1.6 along c). The first transition at that point whose mean Kane energy is 1 eV or more lies 2.15 eV higher. But absorption is strong just above that gap, so the transition across the least direct gap doesn't describe the edge.", "The polarisations' onsets lie close together: their spread, from where one reaches 1 per μm to where all do, is 0.03 eV.", "Up to 11 eV, the mean ε₂, smoothed by 0.1 eV, has 5 peaks, of which the lowest in energy and the most prominent are 2.6 at 6.6 eV, 2.3 at 8.5 eV, 4.5 at 9.2 eV and 3.2 at 10.3 eV.", "The order of its spins splits polarisations that the given structure makes alike, so the spread of the onsets is unsure, and the birefringence may owe something to that order.", "The remaining notes are on the crystal's structure and ground state.", "Without a U, the gap in r²SCAN of a compound with moments on an open d shell can be several times too narrow."]}, "run_times": {"this_property": ["HSE06 single point with band energies (28 atoms, 15 k-points, bands at 7 k-points, spin-polarised): 93 s on 16 vCPUs (AMD EPYC).", "r²SCAN single point with independent-particle optics (28 atoms, 64 k-points, 231 bands, k·p interpolation between the k-points, spin-polarised): 1.7 min on 16 vCPUs (AMD EPYC).", "r²SCAN single point with independent-particle optics (28 atoms, 64 k-points, 1 k-point for the optics, 65 empty bands, spin-polarised): 42 s on 16 vCPUs (AMD EPYC).", "Together these used 63 vCPU-minutes."]}}